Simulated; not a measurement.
{"formula": "Cs2MgNp2Se6", "space_group": "C2/m", "property": "orbital make-up of the electronic states", "method": {"name": "r²SCAN+rVV10, with Löwdin's projections of the states", "program": "our DFT code", "known_error": "In our tests on 61 crystals, our DFT code and VASP agreed within 0.05 eV on a centre and 1 point on a share nine times in ten, but another choice of orbitals often changes a share by 10 to 60% of itself, and typically moves a centre by 0.1 eV, or by 0.3 for an early metal's d and 0.7 for a metal's p."}, "notes": ["Our DFT code projects the states on free atoms' orbitals, made orthogonal by Löwdin's method, and our own script averages over energy, so counts and shares are approximate.", "The remaining notes are on the crystal's structure and ground state.", "A partly filled 5f shell has several states in r²SCAN, and a calculation can end in one that is up to 0.1 eV per atom above the lowest, with another gap and another ranking of the magnetic orders.", "The ground state's moments on neptunium are the spins alone, without the orbital moments that spin–orbit coupling brings. The real moments on neptunium, and their order, may be quite different, or they may vanish.", "r²SCAN puts the filled 5f levels of neptunium too high and the empty ones too low, so the real gap may be much wider than r²SCAN's.", "r²SCAN+rVV10 can choose the wrong magnetic order, or give one to a crystal that really has none."], "values": {"filled_shells": null, "shares_of_the_band_edges_percent": null}, "structure": {"cell": {"a": 7.129, "b": 12.297, "c": 8.79, "beta": 105.46}, "sites": [["Cs", "4g", 0, 0.1657, 0], ["Mg", "2c", 0, 0, 0.5], ["Np", "4h", 0, 0.3332, 0.5], ["Se", "4i", 0.2717, 0, 0.3194], ["Se", "8j", 0.226, 0.1653, 0.6813]], "relaxed_in": "r²SCAN+rVV10", "starting_structure": "a calculated one from the Alexandria database"}, "ground_state": {"method": "r²SCAN+rVV10", "program": "our DFT code", "energy_above_hull_meV_per_atom": 24, "magnetic_order": "antiferromagnetic"}, "notes_on_the_results": {"notes": ["A run for this analysis departs from the ground state's: the energy differs by over 25 meV per atom and the gap between the same k-points is 0.10 eV in place of 1.22. So one of the two isn't converged, or they are in different states. For that reason its figures, which follow, don't count as the crystal's values. Filled states per atom, of the shells that this analysis covers, with their centre, and in brackets their mean energies around the 10% and the 90% mark: Cs 5p, 6.0 electrons at −8.68 eV (−9.06 to −8.44); Np 6d, 2.3 electrons at −3.88 eV (−12.23 to −1.58); Np 5f, 4.0 electrons at −0.91 eV (−1.89 to −0.19); Se 4p, 4.7 electrons at −2.06 eV (−3.34 to −1.06). Energies are from the valence-band top, and states are counted down to −12 eV, or −17 for Cs 5p, Np 6d and Se 4p. A shell may have gaps between its marks, and a little weight in a distant band can pull either one far out. The d shell of Np is wide enough to take in part of its neighbours' states, so its count can be too high. The highest energy at which Cs 5p holds most of the states is −8.38 eV, and the next band begins 4.30 eV above that. In reality the 5f states of Np are much changed by spin–orbit coupling and by correlation, which are left out, so their figures are only a rough guide.", "A run for this analysis departs from the ground state's: the energy differs by over 25 meV per atom and the gap between the same k-points is 0.10 eV in place of 1.22. So one of the two isn't converged, or they are in different states. For that reason its figures, which follow, don't count as the crystal's values. States within 0.3 eV of the valence-band top: 67% Np 5f, 27% Se 4p, 3% Np 6d and 3% in other orbitals. The highest filled state itself is 67% Np 5f, 27% Se 4p and 4% Np 6d. The d shell of Np is wide enough to take in part of its neighbours' states, so its share can be too high. States within 0.3 eV of the conduction-band bottom: 60% Np 5f, 33% Se 4p, 4% Np 6d and 3% in other orbitals. The lowest empty state itself is 64% Np 5f, 27% Se 4p, 4% Np 6d and 5% in other orbitals. The analysis covers only Np 6d, Np 5f and Se 4p, so any other shell, such as the s of Cs, Mg and Np, counts among the other orbitals, however large its part. In reality the 5f states of Np are much changed by spin–orbit coupling and by correlation, which are left out, so their figures are only a rough guide."]}, "run_times": {"this_property": ["Our DFT code, r²SCAN+rVV10 single point with density of states, 2 runs (22 atoms, 280-point k-mesh for the density of states, spin-polarised): 5.3 min (36 k-points) and 6.2 min (60 k-points) on 16 vCPUs (Intel Xeon)."]}}